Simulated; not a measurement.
{"formula": "BaAl2O(BO3)2", "space_group": "R32", "property": "point defect", "of": {"defect": "B vacancy"}, "method": {"name": "r²SCAN supercell at one k-point, searched from several starting structures in PBEsol, corrected for its size, and set against HSE06's band edges", "program": "VASP 6.6.1, with our DFT code for the band edges and the permittivity, and pydefect 0.10.1 for the correction", "known_error": "This sort of defect wasn't checked systematically, but donors' levels deeper than 0.1 eV were 0.4 eV from measured ones on average, and anion vacancies' 0.6 eV; formation energies were 0.5 eV off for Schottky and Frenkel pairs, nearly all in halides, and a like calculation of neutral oxygen vacancies was 0.8 eV off."}, "notes": ["Charges from +3 to −3 were calculated, in a supercell of 48 atoms whose images lie 10.0 Å apart. There, at one mean-value k-point, away from Γ, VASP relaxed 39 defect structures with PBEsol, and then, with r²SCAN, the best at each charge that the defect held. A relaxation stops, often at its first step in the second functional, once it is predicted to gain under 4 meV more in the first or 8 meV in the second, and that gain is counted. One that runs out of steps may have up to 50 meV left. The size correction (after Kumagai and Oba) uses a static permittivity of 4.9 to 6.2 by axis.", "Each charge's spin was chosen at a k-point that splits degenerate levels, and in PBEsol unless another came close there, so a higher one may be the true one. Only the nearest neighbours are listed, so longer bonds may be left out.", "The remaining notes are on the crystal's structure and ground state.", "The gap in r²SCAN is typically 20 to 30% too narrow, by our tests."], "caution": "Some of these results are doubtful; see the notes after them.", "values": {"stable_charges": null, "transition_levels": null, "formation_energy_with_fermi_level_at_valence_band_top_eV": null, "formation_energy_with_fermi_level_in_mid_gap_eV": null}, "structure": {"cell": {"a": 5.022, "c": 24.519}, "sites": [["Ba", "3a", 0, 0, 0], ["Al", "6c", 0, 0, 0.4315], ["B", "6c", 0, 0, 0.2632], ["O", "3b", 0, 0, 0.5], ["O", "18f", 0.0269, 0.5748, 0.9328]], "relaxed_in": "r²SCAN", "starting_structure": "a calculated one from the Materials Project"}, "ground_state": {"method": "r²SCAN", "program": "our DFT code", "energy_above_hull_meV_per_atom": 18, "magnetic_order": "none"}, "notes_on_the_results": {"notes": ["The band edges are HSE06's, by our DFT code, 6.4 eV apart. Aligned by the mean electrostatic potential, HSE06's valence-band top lies 0.82 eV below r²SCAN's, and its conduction-band bottom 0.31 eV above r²SCAN's, whose gap is 5.26 eV with the supercell's settings. Unless it is said below, a deep level stays put while those edges move, so its depth changes by that edge's shift.", "The defect's levels aren't settled, since at a charge of +2 and +1 the whole cell rearranged. Started from the same rearrangement, the perfect supercell gains nothing that matters in PBEsol, so the rearrangement is the defect's own, and reaches too far for this cell.", "The study goes on without counting those runs of the defect, so none of the numbers below is settled. As the Fermi level rises through the gap, the defect's charge goes from +2 to +1, then −1, then −2, then −3. (+2/+1) lies 0.49 eV above the valence-band top and 5.90 eV below the conduction-band bottom. (+1/−1) lies 2.29 eV above the valence-band top and 4.10 eV below the conduction-band bottom. It takes more than one electron at once, but there the charge 0 lies 0.04 eV higher, so near that a negative U isn't shown. (−1/−2) lies 3.01 eV above the valence-band top and 3.38 eV below the conduction-band bottom. (−2/−3) lies 4.21 eV above the valence-band top and 2.18 eV below the conduction-band bottom.", "At a charge of −3, its 3 nearest O (at first 1.37 Å away) move about 0.55 Å outwards. At a charge of −2, with one unpaired electron and 91% of the atoms' spin on two O, one O atom nearby moves 1.1 Å away from the site, and then has 1 Al at 1.72 Å and 2 Ba at 2.46 to 2.54 Å, while 2 other O atoms move 0.7 Å. At a charge of −1, with two unpaired electrons and 91% of the atoms' spin on three O, its 3 nearest O (at first 1.37 Å away) move about 0.2 Å outwards. At a charge of +1, one O atom nearby moves 1.6 Å, into the empty site, and then has 2 O at 1.46 Å. At a charge of +2, with one unpaired electron and 95% of the atoms' spin on three O, one O atom nearby moves 2.4 Å, into the empty site, and then has 2 O at 1.36 Å.", "Formation energy, not settled: 4.69 eV with the Fermi level in mid-gap (3.01 eV at the valence-band top and −3.87 eV at the conduction-band bottom), under the conditions of growth that favour the defect most, with a chemical potential, counted from the element at 0 K, of −5.04 eV for B, in equilibrium with O₂ gas at 1000 K and 1 bar, solid Al₂O₃ from the Materials Project, solid Ba₇Al₆₄O₁₀₃ from the Materials Project and solid Ba₆Al₄(B₆O₁₃)(B₆O₁₄)(BO₃)₂. Under the conditions that favour it least, it costs 4.89 eV more. Where the energy is below zero, the defect would form until it had moved the Fermi level. These energies put the crystal 18 meV per atom above its competing phases of other formulas, which is within the functional's error, so it is taken as level with them, which narrows the chemical potentials' range or fixes them.", "At a charge of −1 the defect can capture an electron from the conduction-band bottom, which frees 3.38 eV. Its luminescence isn't settled, since its levels aren't, so these numbers are only for information. The atoms then move, by 6.2 amu^½ Å in mass-weighted distance, and give 1.47 eV to phonons, so the emission peaks at 1.91 eV. Of that relaxation, 0.61 eV is the correction for the cell's size, mostly for the ions' polarisation beyond it. The motion and its forces are only those within the cell. By the forces that set off that motion, the phonons' mean energy is 52 meV, and so the Huang–Rhys factor is 28. That makes the band 0.65 eV wide at half its height in the cold, and 0.74 eV at 300 K. The two states' parabolas cross 0.62 eV up, which is the classical barrier to capture without light. Any error in HSE06's gap passes into these energies.", "At a charge of +2 and +1 at least one starting structure didn't settle, or rearranged the whole cell, and is left out. At a charge of −1 or above, the vacancy's holes can bond the anions around it in many ways. So further starting structures brought those anions together, or moved one towards the empty site. The most promising new structures, if any, were also relaxed in r²SCAN, and count where it finds them clearly lower. A still lower one isn't ruled out. The spin isn't settled, since with no unpaired electrons the charge of −1 lies only about 0.10 eV higher than with two.", "These further numbers aren't settled. States at a charge of +2 and +1 aren't counted, since the whole cell rearranged. If they are counted, then by r²SCAN's own states, at +3, +2, +1, 0, −1, −2 and −3, (+2/+1) lies 0.59 eV above the valence-band top, and (+1/−1) lies 2.40 eV above the valence-band top."]}, "run_times": {"this_property": ["Our DFT code, r²SCAN single point (12 atoms, 64 k-points): 7 s on 4 vCPUs (AMD EPYC).", "Our DFT code, HSE06 single point with band energies (12 atoms, 32 k-points, bands at 1 k-point): 22 s on 16 vCPUs (AMD EPYC).", "Our DFT code, r²SCAN single point with band energies (12 atoms, 108 k-points, bands at 4 k-points): 10 s on 4 vCPUs (AMD EPYC).", "Our DFT code, r²SCAN DFPT Γ-point phonons, permittivity and Born charges with their ground state (12 atoms, 64 k-points, further k-points of its own for the field's response): 19 s on 16 vCPUs (AMD EPYC).", "pydefect, finite-size charge corrections, 46 runs: 2 to 5 s each on 4 vCPUs, summing to 2.2 min.", "Its runs, timed or not, include those on the perfect crystal, and any on an element, but not those behind its hull of competing phases."]}}